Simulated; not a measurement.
{"title": "On amorphous GaF₃, one Ga atom takes 3 Cl in exchange for the surface's halide", "sort": "ligand exchange", "process": "A model of a step in thermal atomic layer etching. Materials and reagents are varied systematically, so this pair needn't be a known or workable etch.", "surface": "amorphous GaF₃. The reacting atom is one of the top Ga atoms, chosen for its low coordination. It starts with 5 F as neighbours, of which 1 F is terminal.", "notation": "Each energy is that of its equation's right side less the left, so it's negative where energy is released. What isn't in square brackets is a gas.", "series": [{"series": "On fluorides and fluorinated surfaces, a metal atom takes 3 Cl in exchange for the surface's halide", "what_changes": "the surface", "here": "amorphous GaF₃"}, {"series": "On surfaces of GaF₃, a metal atom takes 3 Cl in exchange for the surface's halide", "what_changes": "the face or the site", "here": "amorphous GaF₃"}, {"series": "On amorphous GaF₃, one Ga atom takes 3 of an anionic ligand in exchange for the surface's halide", "what_changes": "the ligand", "here": "Cl"}, {"series": "On amorphous GaF₃, one Ga atom takes one Cl after another", "what_changes": "their number", "here": 3}, {"series": "On fluorides and fluorinated surfaces, a metal atom takes as many Cl as its valence", "what_changes": "the surface", "here": "amorphous GaF₃"}], "method": {"slab": "The slab is the lowest of 16 melts that were quenched within about 25 ps by the learned potential PET-MAD with D3(BJ). Both its sides were relaxed in r²SCAN+rVV10 before its lowest atoms were held. For this record DFT relaxed all but the 37 held atoms of the slab's 96 (Ga₂₄F₇₂), in a periodic cell of 11.80 by 11.80 Å at 90° (1.39 nm²) that is 30 Å high.", "dft": "Plane-wave PAW DFT in our DFT code, with a cutoff of 570 eV (around which the plane waves fade out), the Γ point alone, Gaussian smearing of 0.02 eV and a dipole correction. Each gas is one molecule in a box, at the same cutoff. Structures were converged on r²SCAN+rVV10's own forces, to 0.03 eV/Å unless a doubt says otherwise, by our optimiser, in which a learned potential only chooses the next point. Each energy is then a single point with a search for lower electronic states, magnetic ones included. The values in HSE06-D3(BJ), rev-vdW-DF2, RPBE and ωB97M-V are such single points on r²SCAN+rVV10's structures, and not those methods' own minima or saddles. RPBE has no dispersion term, so can put a state that dispersion binds, as it does a large adsorbed molecule, far too high.", "search": "Each changed surface was searched with the potential PET-MAD-S 1.6, learned from r²SCAN without spin, with D3(BJ) added, in 480 to 672 relaxations from random starts, short hot dynamics, ligands placed anew and hops of anions. Only forms in which every ligand is whole and bonded to the reacting atom, and no other metal atom has moved by over 1.6 Å, were counted. Those counts include a deeper search, from new starts and with more moves of anions, for the surface with 2 Cl on its Ga atom and 2 F fewer, the surface with 3 Cl on its Ga atom and 3 F fewer and the surface without its Ga atom and 3 F. The vacancy was also searched without the limit on moves. Molecules' shapes and spins were searched with the learned potential OrbMol-v2. DFT relaxed the lowest one or few of each, and its own lowest is given. A lower form may exist."}, "known_errors": ["This sort missed our check against the temperatures at which chlorosilanes and TiCl₄ begin to etch fluoride powders, which tests only an order. Over 17 cases, the energy of an atom's whole removal from one flat face in r²SCAN+rVV10 put 28 of 38 like pairs (74%) in the measured order, where the mark was 75% and chance gives 50%. Those cases rest on seven slabs, and no other ligand or sort of surface was tested.", "A search with twice the effort and another seed led DFT to a form of one of the changed surfaces over 0.1 eV lower in 11 of 46 repeated cases (by up to 1.33 eV). Those repeats were made without any deeper search. On halides, slabs with 1.5 to 2.1 times the atoms changed 12 cases' energies by 0.076 eV on average (2.1% of their mean size), and by at most 0.22. VASP, on the same structures and where it found the same total moments, changed 26 cases' energies by 0.035 eV on average (1.3% of their mean size), and by at most 0.18. A finer k-mesh changed 24 cases' energies by 0.007 eV on average (0.2% of their mean size), and by at most 0.08.", "With two or more ligands on the atom, one search alone can miss a far lower form. ", "Molecules and crystals passed our check of the changes between like cases, against measured or tabulated enthalpies, which include the vibrations that these energies lack. r²SCAN+rVV10's mean errors, with their shares of the enthalpies' mean size, were 0.17 eV (5%) for 19 sublimations of halides, 0.10 eV (9%) for 13 gaseous dimers and adducts, 0.31 eV (33%) for 9 gas reactions that each exchange two to four F for Cl (half of it from InF₃ alone) and 0.33 eV (35%) for 4 reactions that form gaseous acetylacetonates. In the first two groups its values mostly lie above the enthalpies. On r²SCAN+rVV10's structures the four shares were 4, 8, 50 and 52% in HSE06-D3(BJ); 11, 10, 39 and 46% in rev-vdW-DF2; 43, 42, 41 and 53% in RPBE; 4, 5, 35 and 24% in ωB97M-V.", "Energies are electronic ones, extrapolated to no smearing, with no zero-point, thermal or entropy terms and no spin–orbit coupling. They hold for this slab and coverage, and the slab's size wasn't varied for this case.", "These are differences between minima. No barrier was calculated, nor any decomposition of the ligands, and each gas is the one written molecule, though some would condense or form larger ones."], "doubts": ["An amorphous surface has many unlike sites, and this is one site of one small model."], "values": [{"quantity": "energy to take up the last ligand from its acid", "definition": "[the surface with 2 Cl on its Ga atom and 2 F fewer] + HCl → [the surface with 3 Cl on its Ga atom and 3 F fewer] + HF", "eV": {"r²SCAN+rVV10": 0.05, "HSE06-D3(BJ)": 0.0, "rev-vdW-DF2": 0.04, "RPBE": 0.3, "ωB97M-V": 0.05}, "agreement": "The 4 methods with dispersion span 0.05 eV. RPBE, without dispersion, has the same sign as r²SCAN+rVV10."}, {"quantity": "energy for the atom to leave with its ligands", "definition": "[the surface with 3 Cl on its Ga atom and 3 F fewer] → [the surface without its Ga atom and 3 F] + GaCl₃", "eV": {"r²SCAN+rVV10": 2.37, "HSE06-D3(BJ)": 2.09, "rev-vdW-DF2": 1.8, "RPBE": 0.54, "ωB97M-V": 2.25}, "agreement": "The 4 methods with dispersion agree on the sign, and span 0.57 eV, or 24% of r²SCAN+rVV10's value. RPBE, without dispersion, has the same sign as r²SCAN+rVV10."}, {"quantity": "energy for the atom to leave as its plain halide", "definition": "[the starting surface] → [the surface without its Ga atom and 3 F] + GaF₃", "eV": {"r²SCAN+rVV10": 3.1, "HSE06-D3(BJ)": 2.78, "rev-vdW-DF2": 2.46, "RPBE": 1.69, "ωB97M-V": 2.98}, "agreement": "The 4 methods with dispersion agree on the sign, and span 0.64 eV, or 21% of r²SCAN+rVV10's value. RPBE, without dispersion, has the same sign as r²SCAN+rVV10."}, {"quantity": "energy of the whole removal from this site", "definition": "[the starting surface] + 3 HCl → [the surface without its Ga atom and 3 F] + GaCl₃ + 3 HF", "eV": {"r²SCAN+rVV10": 1.96, "HSE06-D3(BJ)": 1.43, "rev-vdW-DF2": 1.34, "RPBE": 0.6, "ωB97M-V": 1.8}, "agreement": "The 4 methods with dispersion agree on the sign, and span 0.62 eV, or 32% of r²SCAN+rVV10's value. RPBE, without dispersion, has the same sign as r²SCAN+rVV10."}, {"quantity": "energy of the vacancy's healing", "definition": "[the surface without its Ga atom and 3 F] → [the surface without its Ga atom and 3 F, with its other metal atoms free to change sites]", "eV": {"HSE06-D3(BJ)": 0.04, "rev-vdW-DF2": -0.03, "RPBE": 0.35}}, {"quantity": "energy to take up the last ligand from another reagent", "definition": "[the surface with 2 Cl on its Ga atom and 2 F fewer] + SiCl₄ → [the surface with 3 Cl on its Ga atom and 3 F fewer] + SiFCl₃", "eV": {"r²SCAN+rVV10": -0.49, "HSE06-D3(BJ)": -0.43, "rev-vdW-DF2": -0.44, "RPBE": -0.16, "ωB97M-V": -0.47}, "agreement": "The 4 methods with dispersion agree on the sign, and span 0.06 eV, or 12% of r²SCAN+rVV10's value. RPBE, without dispersion, has the same sign as r²SCAN+rVV10."}, {"quantity": "energy of the whole removal from this site by that reagent", "definition": "[the starting surface] + 3 SiCl₄ → [the surface without its Ga atom and 3 F] + GaCl₃ + 3 SiFCl₃", "eV": {"r²SCAN+rVV10": 0.33, "HSE06-D3(BJ)": 0.13, "rev-vdW-DF2": -0.09, "RPBE": -0.78, "ωB97M-V": 0.23}, "agreement": "The 4 methods with dispersion disagree on the sign, and span 0.42 eV, or 127% of r²SCAN+rVV10's value. RPBE, without dispersion, has the opposite sign to r²SCAN+rVV10."}], "notes": ["In the search for the surface with 2 Cl on its Ga atom and 2 F fewer, the learned potential met a form 0.12 eV below its own lowest, in which a ligand was no longer bonded to the reacting atom, and which DFT didn't calculate. That form was passed over, so the state may be metastable.", "The energies of leaving and removal are to the vacancy at the atom's own site. Adding the energy of healing gives them once its neighbours have moved."], "states": {"about": "All of these are r²SCAN+rVV10's, unless a key names another method. An atom's number is its place in the cell, and a bonded neighbour is any atom within about 1.3 times the sum of the covalent radii. A slab's gap and edges are those of the whole thin slab at its k-points, surface states and underside included, so they aren't the material's own. Where a molecule has no bound empty level, its LUMO is a state of its box. The dipole is the whole cell's, and is positive where its positive end is on top. Numbers differ from state to state. Positions are those of the reacting atom, its ligands and their bonded neighbours, or of the atoms around a vacancy, with the vacuum along +z.", "each": [{"state": "the starting surface", "formula": "Ga₂₄F₇₂", "bonded_neighbours_Å": {"Ga78": "F61 1.71, F7 1.83, F3 1.85, F26 1.97, F21 2.09"}, "bonds_that_tie_it_to_the_surface_Å": {"Ga78": [1.83, 1.85, 1.97, 2.09]}, "bader_charges_e": {"Ga78": 2.18}, "gap_eV": {"r²SCAN+rVV10": 4.3, "HSE06-D3(BJ)": 5.83}, "band_edges_from_the_vacuum_eV": {"r²SCAN+rVV10": {"highest_filled": -9.67, "lowest_empty": -5.37}, "HSE06-D3(BJ)": {"highest_filled": -10.86, "lowest_empty": -5.03}}, "dipole_e_Å": -0.21, "positions_Å": "F3 10.85 13.20 14.42; F7 8.50 12.63 12.60; F21 9.53 10.95 14.22; F26 8.63 14.87 13.99; F61 8.07 12.76 15.72; Ga78 9.02 12.97 14.32"}, {"state": "the surface with 2 Cl on its Ga atom and 2 F fewer", "formula": "Ga₂₄Cl₂F₇₀", "other_starts_relaxed_by_dft_lie_higher_by_eV": [0.19, 0.41], "bonded_neighbours_Å": {"Ga76": "F7 1.85, F3 1.88, F59 2.02, Cl96 2.10, Cl95 2.40"}, "bonds_that_tie_it_to_the_surface_Å": {"Ga76": [1.85, 1.88, 2.02]}, "ligands'_bonds_to_metal_atoms_Å": ["Cl: Cl95–Ga76 2.40, Cl95–Ga90 2.29", "Cl: Cl96–Ga76 2.10"], "rise_from_its_starting_place_Å": 0.18, "bader_charges_e": {"Ga76": 1.95, "Cl95": -0.55, "Cl96": -0.52, "sum over the ligands": -1.06}, "gap_eV": {"r²SCAN+rVV10": 3.69, "HSE06-D3(BJ)": 4.75}, "dipole_e_Å": -0.06}, {"state": "the surface with 3 Cl on its Ga atom and 3 F fewer", "formula": "Ga₂₄Cl₃F₆₉", "other_starts_relaxed_by_dft_lie_higher_by_eV": [0.04, 0.11, 0.49], "bonded_neighbours_Å": {"Ga75": "F7 1.84, F20 2.00, Cl94 2.10, Cl96 2.27, Cl95 2.52"}, "bonds_that_tie_it_to_the_surface_Å": {"Ga75": [1.84, 2.0]}, "ligands'_bonds_to_metal_atoms_Å": ["Cl: Cl94–Ga75 2.10", "Cl: Cl95–Ga75 2.52, Cl95–Ga89 2.26", "Cl: Cl96–Ga75 2.27, Cl96–Ga86 2.32"], "rise_from_its_starting_place_Å": 0.22, "bader_charges_e": {"Ga75": 1.86, "Cl94": -0.52, "Cl95": -0.56, "Cl96": -0.52, "sum over the ligands": -1.6}, "gap_eV": {"r²SCAN+rVV10": 3.69, "HSE06-D3(BJ)": 4.74}, "band_edges_from_the_vacuum_eV": {"r²SCAN+rVV10": {"highest_filled": -8.75, "lowest_empty": -5.06}, "HSE06-D3(BJ)": {"highest_filled": -9.44, "lowest_empty": -4.7}}, "dipole_e_Å": 0.0, "positions_Å": "F7 8.44 12.67 12.74; F20 9.29 10.70 14.23; Ga75 8.81 12.62 14.54; Ga86 12.12 12.78 12.97; Ga89 7.30 15.94 12.87; Cl94 7.36 12.22 16.00; Cl95 8.57 15.12 14.55; Cl96 11.01 12.93 15.01"}, {"state": "HCl", "formula": "HCl", "bonded_neighbours_Å": {"H1": "Cl2 1.28"}, "bader_charges_e": {"H1": 0.29, "Cl2": -0.29}}, {"state": "HF", "formula": "HF", "bonded_neighbours_Å": {"H1": "F2 0.92"}, "bader_charges_e": {"H1": 0.72, "F2": -0.72}}, {"state": "the surface without its Ga atom and 3 F", "formula": "Ga₂₃F₆₉", "other_starts_relaxed_by_dft_lie_higher_by_eV": [0.23, 0.3, 0.41, 0.44], "bonded_neighbours_Å": {"F7": "Ga89 1.86, Ga78 1.90", "Ga89": "F20 1.72, F7 1.86, F27 1.88, F69 1.89, F19 1.99", "F20": "Ga89 1.72", "Ga85": "F19 1.84, F14 1.89, F2 1.89, F27 1.91, F42 1.91, F36 1.92", "F58": "Ga88 1.86, Ga91 2.01", "Ga88": "F58 1.86, F56 1.89, F51 1.90, F52 1.90, F45 1.91, F43 1.96", "Ga92": "F10 1.86, F34 1.87, F14 1.88, F21 1.88, F68 1.89, F35 1.91", "Ga91": "F3 1.72, F35 1.82, F56 1.90, F9 1.92, F58 2.01"}, "gap_eV": {"r²SCAN+rVV10": 4.92, "HSE06-D3(BJ)": 6.46}, "dipole_e_Å": 0.08, "positions_Å": "F7 -3.28 12.75 12.70; F20 -2.81 10.22 14.37; F58 -3.28 16.38 13.69; Ga85 0.28 12.53 12.82; Ga88 -4.76 16.15 12.58; Ga89 -2.33 11.18 13.03; Ga91 -2.24 17.69 12.59; Ga92 -0.26 15.35 10.89"}, {"state": "GaCl₃", "formula": "GaCl₃", "bonded_neighbours_Å": {"Ga1": "Cl4 2.10, Cl3 2.10, Cl2 2.10"}, "bader_charges_e": {"Ga1": 1.61, "Cl2": -0.54, "Cl3": -0.54, "Cl4": -0.54}, "homo_lumo_gap_eV": {"r²SCAN+rVV10": 5.66, "HSE06-D3(BJ)": 6.61}, "positions_Å": "Ga1 7.93 8.04 7.93; Cl2 7.78 6.52 9.37; Cl3 6.42 9.49 7.78; Cl4 9.58 8.11 6.63"}, {"state": "GaF₃", "formula": "GaF₃", "bonded_neighbours_Å": {"Ga1": "F4 1.72, F2 1.72, F3 1.72"}, "bader_charges_e": {"Ga1": 2.07, "F4": -0.69}}, {"state": "the surface without its Ga atom and 3 F, with its other metal atoms free to change sites", "formula": "Ga₂₃F₆₉", "other_starts_relaxed_by_dft_lie_higher_by_eV": [0.0, 0.36, 0.37, 0.51], "bonded_neighbours_Å": {"F3": "Ga85 1.89, Ga89 1.92", "F7": "Ga89 1.87, Ga78 1.89", "Ga89": "F20 1.72, F7 1.87, F36 1.90, F3 1.92, F69 1.92", "F20": "Ga89 1.72", "F58": "Ga88 1.88, Ga91 1.97", "Ga88": "F58 1.88, F51 1.88, F56 1.90, F45 1.91, F52 1.92, F43 1.93", "Ga79": "F36 1.85, F32 1.90, F48 1.90, F33 1.91, F19 1.94, F27 2.00", "Ga92": "F34 1.86, F10 1.87, F21 1.87, F14 1.88, F68 1.88, F35 1.92"}, "gap_eV": {"r²SCAN+rVV10": 4.79, "HSE06-D3(BJ)": 6.33}, "dipole_e_Å": 0.28}, {"state": "SiCl₄", "formula": "SiCl₄", "bonded_neighbours_Å": {"Si1": "Cl3 2.02, Cl2 2.02, Cl5 2.02, Cl4 2.02"}, "bader_charges_e": {"Si1": 3.03, "Cl5": -0.76}}, {"state": "SiFCl₃", "formula": "SiCl₃F", "bonded_neighbours_Å": {"Si1": "F2 1.57, Cl3 2.01, Cl4 2.01, Cl5 2.01"}, "bader_charges_e": {"Si1": 3.14, "F2": -0.86, "Cl5": -0.76}}]}, "run_times": ["r²SCAN+rVV10 relaxation in our DFT code, with the learned potential PET-MAD choosing the steps, 18 runs (92 to 96 atoms): 38 to 133 s each on 16 vCPUs (AMD EPYC, Intel Xeon).", "r²SCAN+rVV10 single point in our DFT code, with a search for lower electronic states, 18 runs (92 to 96 atoms): 47 to 439 s each on 16 vCPUs (AMD EPYC, Intel Xeon).", "search for low forms with the learned potential PET-MAD and D3(BJ), 10 runs (92 to 96 atoms): 728 to 5,409 s each on 16 vCPUs (AMD EPYC, Intel Xeon).", "rev-vdW-DF2 single point in our DFT code, with a search for lower electronic states, 5 runs (92 to 96 atoms): 33 to 86 s each on 16 vCPUs (AMD EPYC, Intel Xeon).", "RPBE single point in our DFT code, with a search for lower electronic states, 5 runs (92 to 96 atoms): 36 to 96 s each on 16 vCPUs (Intel Xeon).", "HSE06-D3(BJ) single point in our DFT code, with a search for lower electronic states, 5 runs (92 to 96 atoms): 13 to 22 s each on one H100.", "ωB97M-V single point in our DFT code, with a search for lower electronic states, 5 runs (92 to 96 atoms): 26 to 34 s each on one H100.", "search for a molecule's low forms with the learned potential OrbMol-v2, 6 runs (2 to 5 atoms): 9 to 20 s each on 8 vCPUs (AMD EPYC).", "r²SCAN+rVV10 relaxation of a molecule in our DFT code, with the learned potential OrbMol-v2 choosing the steps, 6 runs (2 to 5 atoms): 12 to 19 s each on 16 vCPUs (AMD EPYC).", "r²SCAN+rVV10 single point of a molecule in our DFT code, with a search for lower electronic states, 6 runs (2 to 5 atoms): 29 to 37 s each on 8 vCPUs (AMD EPYC).", "rev-vdW-DF2 single point of a molecule in our DFT code, with a search for lower electronic states, 6 runs (2 to 5 atoms): 18 to 26 s each on 8 vCPUs (AMD EPYC).", "RPBE single point of a molecule in our DFT code, with a search for lower electronic states, 6 runs (2 to 5 atoms): 9 to 12 s each on 8 vCPUs (AMD EPYC).", "HSE06-D3(BJ) single point of a molecule in our DFT code, with a search for lower electronic states, 6 runs (2 to 5 atoms): 17 to 28 s each on 8 vCPUs (AMD EPYC).", "ωB97M-V single point of a molecule in our DFT code, with a search for lower electronic states, 6 runs (2 to 5 atoms): 56 to 99 s each on 8 vCPUs (AMD EPYC)."]}